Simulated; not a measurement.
{"subject": "A step of wet etching: the Ga–P bond of GaCl₂(H₂O)–PH₂, attacked in water by water, with 3 further water molecules", "context": "The cluster is a free molecule that stands for one site of GaP, with no lattice to hold it. A metal starts with at most four neighbours here, fewer than it has in many solids, and so may react far more easily than its film. Its levels include its uptake of water, which is taken to be fast, so they aren't like for like with a nonmetal's. It can take up only the case's own few waters, which it shares with any second metal, so it may still have too few. The etchant is met in rinses and every aqueous bath. Clusters and etchants are crossed systematically, so this needn't be a workable etch, and one step's rate isn't a film's etch rate.", "cluster_smiles": "[OH2]->[Ga:1]([Cl])([Cl])[PH2:2]", "etchant_smiles": "[OH2:3]", "numbered_atoms": "1 is the centre, 2 leaves it, and 3 or an atom like it attacks. Protons on N, O, S and halogens are free to move, so the names are of the starting forms.", "total_charge": 0, "method": {"search": "A learned potential (OrbMol-v2), with a correction for the solvent that we fitted to DFT, searched at random for the complexes, intermediates and saddles, with protons passing directly or by way of the other molecules. It kept only paths on which the named etchant breaks the named bond, though a water may bind the centre too, and which leave the cluster's other bonds whole. So an attack by another of the molecules, on another bond or on a capping group may be faster. Most of that search ran on a quicker network that we taught to copy the potential, which then refined the lowest. A second search tried more of the waters on each metal, and other ways of sharing them and their protons, at the minima and saddles of the likelier paths, and a third did so again at those that then seemed to decide the barrier. DFT converged those that seemed clearly lower, and ωB97M-V chose among them. B3LYP-D4 binds each of a metal's ligands about 10 kJ/mol more weakly than ωB97M-V. That, and its liking for H₃O⁺, were then allowed for in choosing those forms, the paths and the side wells. All structures are closed shells, so no path by way of radicals, or of the solid's own electrons and holes, was searched.", "structures_and_vibrations": "B3LYP-D4 in PySCF, in a C-PCM continuum of water with SMD's radii (but at least 2 Å for metals), then converged the lowest candidates, followed each saddle downhill to both its ends by relaxations in short steps, and gave the vibrations, by differences of its forces. Its basis is def2-SVP on H to F, and def2-TZVP on heavier atoms without the main groups' f functions, with diffuse functions on N, chalcogens and halogens. Every structure, vibration and energy here is from DFT or beyond. ", "energies": "Final energies are single points by PySCF, in the def2-TZVPD basis with density fitting, in SMD's continuum of water at 25 °C, with SMD18's radii for Br and I and at least 2 Å for each metal. Elements past Kr have def2's scalar-relativistic core potentials, and there is no other relativity, no spin–orbit coupling and no counterpoise correction. The second continuum is C-PCM, with 1.2 times the van der Waals radii (1.32 Å for H, and at least 2.4 Å for metals) and no surface tensions. The values in a vacuum are on the same structures. There most ions with two or more negative charges don't bind their last electrons, which only the basis holds in. CCSD(T) is a composite estimate of its basis limit in a vacuum, with ωB97M-V's solvation energy added: Hartree–Fock in quadruple zeta, MP2's correlation extrapolated from triple and quadruple zeta (both by PySCF), and Psi4's DLPNO-CCSD(T) less its local MP2 in triple zeta, with its normal cut-offs, but for a tight one on pairs and looser ones on triples. The bases are jun-cc-pV(n+d)Z for H, B to F and Al to Cl, cc-pwCVnZ for the d block, and aug-cc-pwCVnZ less its highest diffuse shell for the heavier p block, with core potentials from Cu on. The d block's outer cores and the heavier p block's d shells are correlated, and other cores are frozen. On 14 small reactions of ours, the local approximation was 0.014 eV (0.6% of their mean size) from canonical CCSD(T) on average, and at most 0.04 eV (3%), and bound every complex a little too weakly.", "charges_and_bond_orders": "Charges, Wiberg's bond orders (both in intrinsic atomic orbitals) and frontier levels are ωB97M-V's in SMD. Atoms are numbered by their lines in that point's own structure, and angles are in degrees.", "free_energies": "A free energy adds to each method's energy the zero-point and thermal terms of a rigid rotor and harmonic oscillator, with Grimme's free-rotor entropy for soft modes, at 1 mol/L. Each state is the lowest arrangement that was found for it, with no symmetry number or entropy of conformers, so values are for one bond. Changes of conformer and of hydrogen bonds, the moves of protons away from an intermediate's centre or within the reactants' and products' complexes, and a metal's uptake of water are all taken to be fast.", "barriers_and_rates": "The barrier is the largest rise in free energy along the path, from the separate reactants, their complex, or any intermediate that is reached before that rise's top. B3LYP-D4, with estimated thermal terms, judges which minima off the path are so reached. But where such a minimum seemed deep enough to raise the barrier, and its way in lay within about 30 kJ/mol of that top, ωB97M-V at 25 °C settles it for all methods. Every method's barrier is along the path that is lowest by ωB97M-V, which needn't be its own lowest. Rates are Eyring's, with no tunnelling or recrossing. The continuum is that of pure water at 25 °C at every temperature, which is a rough stand-in for a hot or concentrated bath, and its own entropy is counted in the energy. Bringing molecules together costs a gas's entropy here, so a barrier from the separate reactants probably grows too fast with temperature, by roughly 15 kJ/mol in 100 K, and these rates give no reliable activation energy."}, "known_errors": "These calculations missed their check against measurements, in every method. On 31 measured rates of molecules in water, ωB97M-V's barriers are 13 kJ/mol (17%) off on average, which is over a hundredfold in rate. It orders 49 of 53 clearly different pairs of molecules' rates rightly, but its differences are about as far off as the measured ones are large. Against 19 etch rates of Si, Ge and their compounds, each taken as one site's barrier, it's 27 kJ/mol (30%) off, and orders only 16 of 21 clear pairs rightly, so it doesn't predict selectivities. Its 22 activation energies are 30 kJ/mol (51%) too low on average. No molecule tested an oxidation, fluoride's attack on Si, or any bond of Si or Ge but Si–O, and nothing tested HfO₂, ZrO₂, a low-k film or any III–V compound but AlN. For metals, ωB97M-V's barriers are 15 kJ/mol (29%) too low on average for eight exchanges on dissolved Al and Ga. Against nine etch rates of metals' oxides they are 44 (54%) too low, and order only 8 of 14 clear pairs rightly. In our own tests, three new searches in place of the one, with an earlier and less thorough way of following them up, moved 102 barriers by 4 kJ/mol (6%) on average, 13 of them by over 10, and by at most 26. Converging and vibrating the structures again in a triple-zeta basis on every atom moved 21 smaller cases' barriers by 1.2 kJ/mol (1.4%) on average, and by at most 4. The forces leave out the grid's response. Adding it, on a finer grid, moved 34 structures' free energies by 0.3 kJ/mol on average (0.4% of a typical barrier), and by at most 3.", "separate_reactants": {"about": "The zero of every level is the cluster alone at 1 mol/L, and the etchant together with its waters at 13.8 mol/L, which is pure water's 55.3 shared among such clusters, each in the continuum. Its metal has taken up no more water there, so the other levels include any that it then binds.", "cluster": {"centre": "Ga2", "centre's_charge": 0.8, "centre's_neighbours": [{"atoms": "Ga2–P3", "group": "PH₂, which leaves", "length_ang": 2.327, "bond_order": 0.96, "charge": -0.18}, {"atoms": "Ga2–O1", "group": "OH₂", "length_ang": 2.049, "bond_order": 0.36, "charge": -0.67, "hydrogen_bonds_accepted": 0, "angle_from_the_leaving_atom": 113}, {"atoms": "Ga2–Cl4", "group": "Cl", "length_ang": 2.227, "bond_order": 0.82, "charge": -0.43, "hydrogen_bonds_accepted": 0, "angle_from_the_leaving_atom": 118}, {"atoms": "Ga2–Cl5", "group": "Cl", "length_ang": 2.227, "bond_order": 0.81, "charge": -0.44, "hydrogen_bonds_accepted": 0, "angle_from_the_leaving_atom": 118}], "highest_filled_eV": -9.37, "lowest_empty_eV": 0.41}, "etchant_with_its_waters": {"molecules": "4 H₂O", "highest_filled_eV": -11.552}}, "mechanism": "hydrolysis, in which the metal's uptake of water isn't counted as a step of its own", "lowest_path_found": [{"point": "the reactants' complex", "molecules": "GaH₄POCl₂ + 4 H₂O", "free_energy_at_25_C_kJ_per_mol": {"ωB97M-V": -4.7, "PBE0-D3(BJ)": -12.0, "r²SCAN-D4": -11.8, "LC-ωPBE-D3(BJ)": -7.5, "ωB97M-V in C-PCM": -9.6}, "energy_without_thermal_terms_by_ωB97M-V_kJ_per_mol": -52.9, "centre": "Ga2", "centre's_charge": 0.79, "centre's_neighbours": [{"atoms": "Ga2–P5", "group": "PH₂, which leaves", "length_ang": 2.33, "bond_order": 0.96, "charge": -0.19}, {"atoms": "Ga2–O1", "group": "OH₂", "length_ang": 1.955, "bond_order": 0.45, "charge": -0.72, "hydrogen_bonds_accepted": 0, "angle_from_the_leaving_atom": 113}, {"atoms": "Ga2–Cl3", "group": "Cl", "length_ang": 2.234, "bond_order": 0.81, "charge": -0.44, "hydrogen_bonds_accepted": 0, "angle_from_the_leaving_atom": 118}, {"atoms": "Ga2–Cl4", "group": "Cl", "length_ang": 2.267, "bond_order": 0.74, "charge": -0.44, "hydrogen_bonds_accepted": 1, "angle_from_the_leaving_atom": 114}]}, {"point": "saddle 1", "what": "Between the two ends of its descents, H11 moves from O1 to P5.", "unstable_mode_per_cm": "1052i", "that_mode_mostly_changes": ["O1–H11", "P5–H11"], "free_energy_at_25_C_kJ_per_mol": {"ωB97M-V": 59.1, "PBE0-D3(BJ)": 38.9, "r²SCAN-D4": 33.8, "LC-ωPBE-D3(BJ)": 40.8, "ωB97M-V in C-PCM": 52.2}, "energy_without_thermal_terms_by_ωB97M-V_kJ_per_mol": 17.3, "centre": "Ga2", "centre's_charge": 0.84, "centre's_neighbours": [{"atoms": "Ga2–P5", "group": "PH₃, which leaves", "length_ang": 2.36, "bond_order": 0.79, "charge": 0.07}, {"atoms": "Ga2–Cl3", "group": "Cl", "length_ang": 2.233, "bond_order": 0.8, "charge": -0.44, "hydrogen_bonds_accepted": 0, "angle_from_the_leaving_atom": 111}, {"atoms": "Ga2–Cl4", "group": "Cl", "length_ang": 2.23, "bond_order": 0.81, "charge": -0.44, "hydrogen_bonds_accepted": 0, "angle_from_the_leaving_atom": 114}, {"atoms": "Ga2–O9", "group": "OH", "length_ang": 1.87, "bond_order": 0.6, "charge": -0.85, "hydrogen_bonds_accepted": 2, "angle_from_the_leaving_atom": 104}], "other_changing_bonds": [{"atoms": "O1–H11", "length_ang": 1.34, "bond_order": 0.31}, {"atoms": "P5–H11", "length_ang": 1.62, "bond_order": 0.62}]}, {"point": "intermediate 1", "what": "an intermediate with the bond whole, and no new group other than water on the metal", "molecules": "GaH₆PO₂Cl₂ + 3 H₂O", "free_energy_at_25_C_kJ_per_mol": {"ωB97M-V": 15.6, "PBE0-D3(BJ)": 17.1, "r²SCAN-D4": 6.0, "LC-ωPBE-D3(BJ)": 9.0, "ωB97M-V in C-PCM": 5.8}, "energy_without_thermal_terms_by_ωB97M-V_kJ_per_mol": -33.1, "centre": "Ga2", "centre's_charge": 0.91, "centre's_neighbours": [{"atoms": "Ga2–P5", "group": "PH₃, which leaves", "length_ang": 2.625, "bond_order": 0.49, "charge": 0.25}, {"atoms": "Ga2–O1", "group": "OH₂", "length_ang": 2.064, "bond_order": 0.36, "charge": -0.71, "hydrogen_bonds_accepted": 0, "angle_from_the_leaving_atom": 178}, {"atoms": "Ga2–Cl3", "group": "Cl", "length_ang": 2.247, "bond_order": 0.77, "charge": -0.45, "hydrogen_bonds_accepted": 0, "angle_from_the_leaving_atom": 88}, {"atoms": "Ga2–Cl4", "group": "Cl", "length_ang": 2.245, "bond_order": 0.77, "charge": -0.45, "hydrogen_bonds_accepted": 0, "angle_from_the_leaving_atom": 89}, {"atoms": "Ga2–O9", "group": "OH", "length_ang": 1.875, "bond_order": 0.6, "charge": -0.85, "hydrogen_bonds_accepted": 2, "angle_from_the_leaving_atom": 93}]}, {"point": "saddle 2", "what": "Between the two ends of its descents, Ga2–P5 breaks.", "unstable_mode_per_cm": "71i", "that_mode_mostly_changes": ["Ga2–P5"], "free_energy_at_25_C_kJ_per_mol": {"ωB97M-V": 11.6, "PBE0-D3(BJ)": 16.9, "r²SCAN-D4": 6.3, "LC-ωPBE-D3(BJ)": 8.8, "ωB97M-V in C-PCM": 3.0}, "energy_without_thermal_terms_by_ωB97M-V_kJ_per_mol": -35.0, "note": "By ωB97M-V, with the thermal terms, it lies under a neighbouring minimum, and so is no barrier from that side.", "centre": "Ga2", "centre's_charge": 0.96, "centre's_neighbours": [{"atoms": "Ga2–P5", "group": "PH₃, which leaves", "length_ang": 3.022, "bond_order": 0.27, "charge": 0.14}, {"atoms": "Ga2–O1", "group": "OH₂", "length_ang": 2.001, "bond_order": 0.41, "charge": -0.71, "hydrogen_bonds_accepted": 0, "angle_from_the_leaving_atom": 178}, {"atoms": "Ga2–Cl3", "group": "Cl", "length_ang": 2.214, "bond_order": 0.81, "charge": -0.42, "hydrogen_bonds_accepted": 0, "angle_from_the_leaving_atom": 82}, {"atoms": "Ga2–Cl4", "group": "Cl", "length_ang": 2.214, "bond_order": 0.81, "charge": -0.42, "hydrogen_bonds_accepted": 0, "angle_from_the_leaving_atom": 84}, {"atoms": "Ga2–O9", "group": "OH", "length_ang": 1.855, "bond_order": 0.62, "charge": -0.85, "hydrogen_bonds_accepted": 2, "angle_from_the_leaving_atom": 85}]}, {"point": "the products' complex", "molecules": "GaH₃O₂Cl₂ + H₃P + 3 H₂O", "free_energy_at_25_C_kJ_per_mol": {"ωB97M-V": -7.6, "PBE0-D3(BJ)": -5.8, "r²SCAN-D4": -13.6, "LC-ωPBE-D3(BJ)": -13.2, "ωB97M-V in C-PCM": -12.6}, "energy_without_thermal_terms_by_ωB97M-V_kJ_per_mol": -43.9, "centre": "Ga2", "centre's_charge": 1.08, "centre's_neighbours": [{"atoms": "Ga2–P5", "group": "PH₃, which leaves", "length_ang": 4.419, "bond_order": 0, "charge": 0.06}, {"atoms": "Ga2–O1", "group": "OH₂", "length_ang": 1.917, "bond_order": 0.48, "charge": -0.73, "hydrogen_bonds_accepted": 0}, {"atoms": "Ga2–Cl3", "group": "Cl", "length_ang": 2.21, "bond_order": 0.81, "charge": -0.43, "hydrogen_bonds_accepted": 0}, {"atoms": "Ga2–Cl4", "group": "Cl", "length_ang": 2.204, "bond_order": 0.84, "charge": -0.42, "hydrogen_bonds_accepted": 0}, {"atoms": "Ga2–O9", "group": "OH", "length_ang": 1.84, "bond_order": 0.66, "charge": -0.88, "hydrogen_bonds_accepted": 1}]}], "barrier": {"at_25_C_kJ_per_mol": {"ωB97M-V": 63.8, "PBE0-D3(BJ)": 50.9, "r²SCAN-D4": 45.6, "LC-ωPBE-D3(BJ)": 48.3, "ωB97M-V in C-PCM": 61.8}, "range_over_the_methods_kJ_per_mol": 18.2, "that_range_as_percent_of_ωB97M-V's_barrier": 29, "by_ωB97M-V_it_runs": "from the reactants' complex to saddle 1", "its_parts_by_ωB97M-V_kJ_per_mol": {"energy_in_a_vacuum": 67.2, "the_continuum": 3.0, "zero_point_energy": -10.3, "thermal_enthalpy": -3.6, "minus_T_times_entropy": 7.5}, "the_same_rise_by_the_structures'_B3LYP-D4_kJ_per_mol": 48.3}, "rates": [{"celsius": 25, "barrier_by_ωB97M-V_kJ_per_mol": 63.8, "log10_of_the_rate_per_second_in_pure_water": {"ωB97M-V": 1.6, "PBE0-D3(BJ)": 3.9, "r²SCAN-D4": 4.8, "LC-ωPBE-D3(BJ)": 4.3, "ωB97M-V in C-PCM": 2.0}}, {"celsius": 80, "barrier_by_ωB97M-V_kJ_per_mol": 68.8, "log10_of_the_rate_per_second_in_pure_water": {"ωB97M-V": 2.7, "PBE0-D3(BJ)": 5.2, "r²SCAN-D4": 5.9, "LC-ωPBE-D3(BJ)": 5.4, "ωB97M-V in C-PCM": 3.6}}, {"celsius": 160, "barrier_by_ωB97M-V_kJ_per_mol": 82.9, "log10_of_the_rate_per_second_in_pure_water": {"ωB97M-V": 3.0, "PBE0-D3(BJ)": 5.4, "r²SCAN-D4": 6.0, "LC-ωPBE-D3(BJ)": 5.2, "ωB97M-V in C-PCM": 3.8}}], "net_reaction": {"about": "That bond's reaction with the neutral reagent, between separate molecules in the continuum with no explicit water, each at 1 mol/L but for water, which is pure. Against eight measured equilibria, ωB97M-V's net reactions are 28 kJ/mol (109%) too favourable for the four in which HF replaces a borate's OH, and 6 (47%) off on average for the rest.", "smiles": "O + [OH2]->[Ga]([PH2])([Cl])[Cl] >> P + [OH][Ga](<-[OH2])([Cl])[Cl]", "free_energy_at_25_C_kJ_per_mol": {"ωB97M-V": -11.9, "PBE0-D3(BJ)": -0.9, "r²SCAN-D4": -11.4, "LC-ωPBE-D3(BJ)": -10.7, "CCSD(T)": -10.5, "ωB97M-V in C-PCM": -12.3}, "energy_without_thermal_terms_by_ωB97M-V_kJ_per_mol": 4.7}, "starts_in_the_search": 11520, "series": ["GaCl₂(H₂O) bound to an element of group V, in which what changes is the group that leaves", "GaCl₂(H₂O)–PH₂ with each etchant"], "structures_ang": {"the separate cluster": ["O 1.525 0.280 0.326", "Ga -0.293 0.586 -0.569", "P -1.892 -0.969 0.095", "Cl 0.382 0.533 -2.691", "Cl -0.582 2.704 0.054", "H 1.925 -0.589 0.137", "H 1.510 0.359 1.298", "H -1.016 -2.069 -0.121", "H -1.558 -0.834 1.471"], "the reactants' complex": ["O -0.036 1.510 -0.211", "Ga 1.113 1.023 -1.715", "Cl 2.614 2.677 -1.679", "Cl 2.190 -0.835 -0.989", "P -0.084 0.694 -3.687", "O 1.016 1.325 2.157", "O 0.284 -1.187 2.881", "O -2.128 -0.066 -0.170", "O -0.449 -2.156 0.383", "H -0.876 0.947 -0.183", "H 0.392 1.458 0.711", "H -0.854 1.878 -3.514", "H -1.039 -0.146 -3.049", "H 1.984 1.336 2.105", "H 0.780 0.409 2.463", "H -0.029 -1.603 2.044", "H -0.488 -1.185 3.467", "H -1.645 -0.914 -0.022", "H -2.468 -0.123 -1.077", "H 0.347 -1.943 -0.143", "H -0.624 -3.097 0.227"], "saddle 1": ["O -1.004 0.977 1.859", "Ga -0.608 -0.163 -2.286", "Cl -1.293 1.578 -3.504", "Cl -0.381 -1.936 -3.619", "P -2.052 -0.523 -0.454", "O 0.761 2.268 0.302", "O 0.558 -0.981 2.788", "O 1.572 -1.675 0.365", "O 1.035 0.247 -1.492", "H -0.363 1.543 1.338", "H -1.583 0.289 0.866", "H -2.112 -1.910 -0.222", "H -3.366 -0.241 -0.870", "H 1.280 -0.682 3.362", "H 0.395 3.037 -0.161", "H 0.992 -1.237 1.932", "H -0.428 0.283 2.295", "H 1.432 -0.969 -0.319", "H 2.525 -1.853 0.355", "H 1.750 0.370 -2.135", "H 0.890 1.577 -0.401"], "intermediate 1": ["O -1.807 0.481 -0.138", "Ga -0.502 -1.105 0.072", "Cl -0.867 -1.151 2.288", "Cl -1.767 -2.411 -1.245", "P 1.134 -3.130 0.407", "O 1.395 2.089 0.874", "O -1.213 2.449 1.536", "O -0.662 1.490 -2.405", "O 0.835 -0.045 -0.706", "H -1.644 1.207 0.539", "H -1.634 0.910 -1.014", "H 1.777 -3.713 -0.705", "H 0.504 -4.263 0.958", "H 1.245 1.318 0.265", "H 1.734 2.798 0.307", "H -0.233 2.400 1.382", "H -1.337 2.214 2.468", "H 0.053 0.949 -1.993", "H 2.226 -2.992 1.288", "H 1.638 -0.534 -0.939", "H -0.875 1.040 -3.238"], "saddle 2": ["O -1.872 0.599 -0.171", "Ga -0.642 -0.965 0.045", "Cl -0.837 -1.179 2.239", "Cl -1.764 -2.416 -1.196", "P 1.290 -3.262 0.404", "O 1.368 2.098 0.849", "O -1.233 2.487 1.522", "O -0.674 1.584 -2.373", "O 0.797 -0.069 -0.711", "H -1.703 1.314 0.527", "H -1.651 1.036 -1.039", "H 1.951 -3.995 -0.612", "H 0.592 -4.351 0.978", "H 1.229 1.319 0.250", "H 1.707 2.802 0.275", "H -0.254 2.423 1.363", "H -1.361 2.248 2.452", "H 0.055 1.020 -2.025", "H 2.362 -3.237 1.329", "H 1.556 -0.647 -0.881", "H -0.914 1.192 -3.227"], "the products' complex": ["O 0.535 0.839 -0.709", "Ga 1.132 -0.668 0.315", "Cl -0.640 -1.776 1.032", "Cl 2.315 0.148 1.987", "P -1.549 0.838 3.489", "O -0.672 0.160 -2.885", "O -0.861 2.558 0.653", "O 0.734 -2.119 -3.182", "O 2.120 -1.605 -0.923", "H 0.022 0.599 -1.562", "H -0.006 1.526 -0.194", "H -2.549 -0.166 3.462", "H -1.968 1.420 4.714", "H -0.215 -0.702 -3.083", "H -1.601 -0.068 -2.728", "H -0.343 3.343 0.894", "H -1.079 2.127 1.508", "H 1.294 -1.982 -2.371", "H -0.538 0.024 4.053", "H 2.519 -2.402 -0.542", "H 1.353 -2.095 -3.928"]}, "run_times": ["search by a learned potential (OrbMol-v2) plus a model of solvation, 5 runs (12 to 21 atoms): 147 to 1,058 s each on 16 vCPUs (AMD EPYC).", "convergence of saddles, with the descents to their ends, by B3LYP-D4 in C-PCM water, in PySCF, 2 runs (21 atoms): 511 to 642 s each on 8 vCPUs (Intel Xeon).", "relaxation of the lowest candidates by B3LYP-D4 in C-PCM water, in PySCF, 3 runs (21 atoms): 292 to 360 s each on 8 vCPUs (AMD EPYC, Intel Xeon).", "vibrations by B3LYP-D4 in C-PCM water, in PySCF, 5 runs (21 atoms): 463 to 762 s each on 16 vCPUs (AMD EPYC).", "def2-TZVPD single points in PySCF, in four functionals in SMD water, and in ωB97M-V also in C-PCM and a vacuum, 10 runs (3 to 21 atoms): 18 to 662 s each on 4 vCPUs (AMD EPYC).", "search by a learned potential (OrbMol-v2) plus a model of solvation, 4 runs (3 to 9 atoms): 10 to 281 s each on 4 vCPUs (AMD EPYC).", "relaxation of the lowest candidates by B3LYP-D4 in C-PCM water, in PySCF, 5 runs (3 to 12 atoms): 14 to 150 s each on 4 vCPUs (AMD EPYC).", "vibrations by B3LYP-D4 in C-PCM water, in PySCF, 5 runs (3 to 12 atoms): 7 to 290 s each on 4 vCPUs (AMD EPYC, Intel Xeon)."]}